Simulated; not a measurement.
{"formula": "EuBr2·6H2O", "space_group": "P321", "property": "refractive index and optical absorption", "method": {"name": "r²SCAN+rVV10 by independent particles, moved to HSE06's gap, without excitons, local fields, phonons or spin–orbit coupling", "program": "dft", "known_error": "We have no test on magnets, and in our tests on 54 other crystals with direct gaps over 1.2 eV, it missed the refractive index measured below the gap by 3% on average."}, "notes": ["The onsets share the error of HSE06's gap. In our tests on three rock-salt chalcogenides of divalent europium, HSE06's gap was 1 to 1.5 eV narrower than the measured one, and we have no test on its other compounds.", "The remaining notes are on the crystal's structure and ground state.", "r²SCAN can make the volume of a compound of divalent Eu 5% too small.", "r²SCAN puts europium's filled 4f states too high, so the real gap may be much wider than r²SCAN's.", "r²SCAN+rVV10 can choose the wrong magnetic order, or give one to a crystal that really has none."], "caution": "The crystal's structure or ground state is in some doubt; see the notes after the results.", "structure": {"cell": {"a": 8.138, "c": 4.058}, "sites": [["Eu", "1a", 0, 0, 0], ["O", "3e", 0.3128, 0, 0], ["O", "3f", 0.7864, 0, 0.5], ["H", "6g", 0.0957, 0.4326, 0.0955], ["H", "6g", 0.109, 0.7673, 0.5214], ["Br", "2d", "1/3", "2/3", 0.4409]], "relaxed_in": "r²SCAN+rVV10", "starting_structure": "a guess, made by putting other elements into another crystal's structure, and relaxing or resizing it with learned potentials"}, "values": {"refractive_index_at_long_wavelengths": 1.58, "electronic_permittivity": 2.5, "refractive_index_at_589_nm": 1.6, "refractive_index_at_589_nm_by_polarisation": {"across c": 1.62, "along c": 1.57}, "birefringence_at_long_wavelengths": 0.049, "birefringence_at_589_nm": 0.05, "abbe_number": null, "onset_of_direct_absorption_at_1_per_μm_eV": 4.32, "onset_above_band_gap_eV": 1.91, "onset_of_direct_absorption_at_10_per_μm_eV": 7.83, "direct_absorption_at_589_nm_per_μm": 0, "efficiency_of_an_ideal_solar_cell_0.5_μm_thick_by_direct_absorption_percent": 5.3}, "ground_state": {"method": "r²SCAN+rVV10", "program": "dft", "energy_above_hull_meV_per_atom": 0, "magnetic_order": "ferromagnetic", "kind_of_order_is_decided_in_this_method": false}, "notes_on_the_results": {"notes": ["Every transition is moved up by 2.22 eV, which makes the least direct gap 2.44 eV, as in HSE06. The band gap in HSE06 is 2.41 eV, and without phonons nothing is absorbed between the two.", "The transition across r²SCAN+rVV10's least direct gap, at Γ, is forbidden or nearly so: its Kane energy 2|p|²/m is under 0.01 eV. No transition at that point up to 3.0 eV higher has a mean Kane energy of 1 eV.", "Direct absorption that is under 1 per μm, but can still matter in a thick piece, begins at the least direct gap of 2.44 eV.", "The polarisations' onsets lie close together: their spread, from where one reaches 1 per μm to where all do, is 0.05 eV.", "Up to 9 eV, the mean ε₂, smoothed by 0.1 eV, has peaks of 0.31 at 4.6 eV and 0.24 at 5.5 eV.", "The mean index rises by 0.0352 from 656 to 486 nm, for an Abbe number of 17.2, which doesn't count, since the crystal absorbs at or near those wavelengths.", "Sunlight (AM1.5G) offers 7.3 mA/cm² above the band gap of 2.41 eV, of which a film 500 nm thick on a mirror, with no reflection at its front, absorbs 2.8. With only the radiative loss of a perfect absorber with that gap, a film's efficiency would be 5.3%. That is as uncertain as the absorption near the edge.", "The shift exceeds the gap that it corrects, so the strength of the absorption near the edge is uncertain. Where that absorption is strong, the index is uncertain too, even at long wavelengths. In a magnet one shift for all transitions is crude, and those within an ion's own shell, which colour many such crystals, are missing. Local fields would lower the index and the absorption most for light polarised perpendicular to its chains. r²SCAN+rVV10 misplaces the f levels of Eu, so the transitions from or to them are unreliable.", "The remaining notes are on the crystal's structure and ground state.", "The magnetic order is undecided, since the lowest states are too close to rank with confidence."]}, "run_times": {"this_property": ["HSE06 single point with band energies (21 atoms, 36 k-points, bands at 2 k-points, spin-polarised): 44 s on 16 vCPUs (Intel Xeon).", "r²SCAN+rVV10 single point with independent-particle optics (21 atoms, 252 k-points, 63-point k-mesh for the optics, 110 bands, k·p interpolation between the k-points, spin-polarised): 25 s on 16 vCPUs (AMD EPYC).", "r²SCAN+rVV10 single point with independent-particle optics (21 atoms, 252 k-points, 1 k-point for the optics, 36 empty bands, spin-polarised): 37 s on 16 vCPUs (Intel Xeon).", "Together these used 28 vCPU-minutes."]}}